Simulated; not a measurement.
{"formula": "ZrO2", "space_group": "Pbca", "property": "relaxed structure and formation energy", "method": {"name": "r²SCAN", "program": "dft", "known_error": "On oxides and halides in our tests, it missed measured formation enthalpies by 0.07 eV per atom and volumes by 1% on average. Its competing phases and elements may have used one too. Put on one zero, their energies agreed within 0.13 meV per atom in nine of ten, but about one magnetic run in fifty ended in another state."}, "notes": ["A learned potential took the relaxation's first steps, and DFT finished it. No distortion of lower symmetry was looked for, except any that an order of spins or orbitals brings, so the crystal may be unstable against one.", "The hull is built from a list of measured and predicted phases of these elements, in the same method. Most of those were relaxed by a learned potential and then loosely by DFT, which in a few left the potential's cell as it was.", "In our tests the cohesive energies of 22 transition metals missed by 0.4 eV per atom on average, and a compound carries its elements' errors in proportion.", "A label such as O1 counts that element's sites, in the structure's order.", "The formation energy is relative to ω-Zr (lower in r²SCAN than its usual form) and O₂ molecules.", "The relaxed crystal is itself among the listed phases, one from the Materials Project.", "The gap in r²SCAN is typically 20 to 30% too narrow, by our tests."], "caution": "Some of these results are doubtful; see the notes after them.", "structure": {"cell": {"a": 5.099, "b": 10.092, "c": 5.27}, "sites": [["Zr", "8c", 0.247, 0.1156, 0.0342], ["O", "8c", 0.0021, 0.0222, 0.7388], ["O", "8c", 0.1277, 0.7104, 0.3742]], "relaxed_in": "r²SCAN", "before_relaxation": {"source": "a calculated one from the Materials Project", "space_group": "Pbca", "cell": {"a": 5.098, "b": 10.093, "c": 5.271}, "sites": [["Zr", "8c", 0.2469, 0.1155, 0.0341], ["O", "8c", 0.0025, 0.0224, 0.7388], ["O", "8c", 0.1278, 0.7101, 0.3747]]}}, "values": {"formation_energy_eV_per_atom": -3.728, "energy_above_hull_meV_per_atom": 13, "cohesive_energy_eV_per_atom": 7.52, "band_gap_eV": 4.28, "gap_is_direct": false, "least_direct_gap_eV": 4.41, "density_g_per_cm3": 6.04, "volume_Å3_per_atom": 11.3, "magnetic_order": "none", "dimensions_of_bonding": 3, "is_polar": false, "nearest_neighbours_Å": {"Zr–O": 2.05}, "neighbours": {"Zr": "7 O at 2.05 to 2.23 Å", "O1": "4 Zr at 2.16 to 2.23 Å", "O2": "3 Zr (1 at 2.05, 1 at 2.13 and 1 at 2.19 Å)"}, "shortest_distances_of_other_pairs_Å": {"Zr–Zr": 3.42}, "lowest_mixture_of_other_formulas": [{"formula": "Zr7O13", "space_group": "P-1", "share_of_atoms": 0.952, "formation_energy_eV_per_atom": -3.545, "structure_is_by_analogy": true}, {"formula": "O2", "space_group": "C2/m", "share_of_atoms": 0.048, "formation_energy_eV_per_atom": -0.028, "structure_is_from": "the Materials Project"}], "energy_above_that_mixture_meV_per_atom": -351}, "measured": ["Measured on ZrO2 (phase not stated): band gap 5.6 eV.", "Measured on ZrO2 (P21/c): band gap 5.5 eV.", "Measured on ZrO2 (phase not stated): band gap 5.8 eV (gate oxide).", "Measured on ZrO2 (monoclinic, P21/c): cohesive energy 7.562 eV per atom (0 K).", "Measured on ZrO2 (P21/c): cohesive energy 7.59 eV per atom (atomization enthalpy at 298 K, from measured heats, thermochemical cycle).", "Measured on ZrO2 (phase not stated): cohesive energy 7.7 eV per atom (heat of atomization, solid oxide).", "Measured on ZrO2 (phase not stated): density 6.1 g/cm³ (structural zirconia ceramic).", "Measured on ZrO2 (monoclinic, P21/c): density 5.73 g/cm³ (free from Hf).", "Measured on ZrO2 (monoclinic, P21/c): formation enthalpy -1100.6 kJ/mol (298 K).", "Measured on ZrO2 (phase not stated): formation enthalpy -1098.2 kJ/mol.", "Measured on ZrO2 (phase not stated): formation enthalpy -1090 kJ/mol (298 K).", "Measured on ZrO2 (monoclinic, P21/c): smallest direct gap 5.3 eV (electron energy loss spectroscopy).", "Measured on ZrO2 (P21/c): volume 11.88 Å³/atom (diffraction).", "Measured on ZrO2 (P21/c): volume 11.73 Å³/atom (298 K, diffraction)."], "notes_on_the_results": {"notes": ["Through its 7 O, Zr shares edges with 6 Zr, and corners with 6 Zr.", "The crystal lies 13 meV per atom above another structure of this formula, a measured one (COD 2300296) in space group P2_1/c. That structure has a formation energy of −3.742 eV per atom and 11.8 Å³ per atom, and is listed with 12 atoms in its primitive cell. On its own mesh of k-points, that structure's gap is 4.2 eV in r²SCAN.", "No moments survive from a start with parallel spins.", "The band gap is indirect, from a point near k = (0, 0, 0.07) to a point near k = (0.38, 0, 0.13). The least direct gap lies at Γ. Here k is in the reciprocal axes of the conventional cell."]}, "run_times": {"relaxation_and_ground_state": ["r²SCAN single point, 2 runs (24 atoms): 16 s (48 k-points, spin-polarised) and 24 s (144 k-points) on 4 vCPUs (AMD EPYC).", "r²SCAN relaxation (24 atoms, 48 k-points, 5 steps): 8 s on 16 vCPUs (AMD EPYC).", "r²SCAN single point with band energies (24 atoms, 48 k-points, bands at 73 k-points): 12 s on 16 vCPUs (AMD EPYC).", "r²SCAN single point with band energies (24 atoms, 48 k-points, bands at 14 k-points): 15 s on 4 vCPUs (AMD EPYC).", "Together these used 9.0 vCPU-minutes."]}}